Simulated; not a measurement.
{"formula": "K2MgCdSb2", "space_group": "P-4m2", "property": "Bader charges", "method": {"name": "r²SCAN+rVV10, with Bader's analysis of the density", "program": "our DFT code", "known_error": "In our tests on over 100 crystals, our DFT code's and VASP's mean charges of an element differed by 0.01 e in the median, and by about 0.3 e at most, in perchlorates, where our DFT code's match a calculation with all the electrons."}, "notes": ["A Bader charge is not an oxidation state: in a salt it's usually smaller, and in an alloy it also counts how the atoms share the space.", "Our own script averages the atoms' charges, and gives any maximum of the density on a bond between two like atoms of a non-metal or metalloid to those atoms.", "The values leave out spin–orbit coupling.", "The remaining notes are on the crystal's structure and ground state.", "Without spin–orbit coupling, a narrow gap in r²SCAN+rVV10 of a compound of Sb, Te, Hg or Tl can be too wide as well as too narrow.", "With spin–orbit coupling a gap in r²SCAN+rVV10 is usually too narrow, so it needn't be nearer the real one than the gap without."], "structure": {"cell": {"a": 4.774, "c": 8.237}, "sites": [["K", "2g", 0, 0.5, 0.3488], ["Mg", "1a", 0, 0, 0], ["Cd", "1b", 0.5, 0.5, 0], ["Sb", "2g", 0, 0.5, 0.7926]], "relaxed_in": "r²SCAN+rVV10", "starting_structure": "a calculated one from the Open Quantum Materials Database"}, "values": {"mean_charges_e": {"K": 0.75, "Mg": 1.55, "Cd": 0.16, "Sb": -1.61}, "mean_basin_volumes_Å3": {"K": 23.8, "Mg": 7.8, "Cd": 24.6, "Sb": 53.9}}, "ground_state": {"method": "r²SCAN+rVV10", "program": "our DFT code", "energy_above_hull_meV_per_atom": 0, "magnetic_order": "none"}, "run_times": {"this_property": ["Our DFT code, r²SCAN+rVV10 single point with Bader charges (6 atoms, 192 k-points): 17 s on 4 vCPUs (Intel Xeon)."]}}